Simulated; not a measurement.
{"formula": "SrZrSiO5", "space_group": "C2/c", "property": "electric field gradients and quadrupole couplings", "method": {"name": "r²SCAN", "program": "dft", "known_error": "In our tests on 74 crystals, 83 quadrupole couplings of various elements lay typically 10% from the measured ones, and within 25% four times in five, though small ones can be far off."}, "notes": ["The gradients are for atoms at rest. Vzz is the tensor's principal value of largest size. A coupling is the size of eQVzz/h, for the isotope's tabulated quadrupole moment Q (Stone, IAEA, INDC(NDS)-0833, 2021). A site's number counts its element's sites in the structure's order.", "The remaining notes are on the crystal's structure and ground state.", "The gap in r²SCAN is typically 20 to 30% too narrow, by our tests."], "caution": "Some of these results are doubtful; see the notes after them.", "structure": {"cell": {"a": 6.883, "b": 9.187, "c": 7.451, "beta": 113.41}, "sites": [["Sr", "4e", 0, 0.3348, 0.25], ["Zr", "4a", 0, 0, 0], ["Si", "4e", 0, 0.683, 0.25], ["O", "4e", 0, 0.078, 0.25], ["O", "8f", 0.0968, 0.2138, 0.6245], ["O", "8f", 0.1792, 0.4264, 0.9017]], "relaxed_in": "r²SCAN", "starting_structure": "a calculated one from the Alexandria database"}, "values": {"sites": {"Sr": {"Vzz_1e21_V_per_m2": 12.4, "asymmetry": 0.87, "isotope": "87Sr", "quadrupole_coupling_size_MHz": 91.5, "highest_NQR_line_MHz": 14.3}, "Zr": {"Vzz_1e21_V_per_m2": -18.3, "asymmetry": 0.32, "isotope": "91Zr", "quadrupole_coupling_size_MHz": 77.8, "highest_NQR_line_MHz": 22.9}, "Si": {"Vzz_1e21_V_per_m2": -0.72, "asymmetry": 0.75}, "O1": {"Vzz_1e21_V_per_m2": -1.62, "asymmetry": 0.18, "Vzz_axis": "at 23° to its shortest bond (to Zr)", "isotope": "17O", "quadrupole_coupling_size_MHz": 1.0, "highest_NQR_line_MHz": 0.299}, "O2": {"Vzz_1e21_V_per_m2": 5.27, "asymmetry": 0.06, "Vzz_axis": "towards a neighbouring Si", "isotope": "17O", "quadrupole_coupling_size_MHz": 3.26, "highest_NQR_line_MHz": 0.978}, "O3": {"Vzz_1e21_V_per_m2": 5.22, "asymmetry": 0.1, "Vzz_axis": "towards a neighbouring Si", "isotope": "17O", "quadrupole_coupling_size_MHz": 3.23, "highest_NQR_line_MHz": 0.968}}}, "ground_state": {"method": "r²SCAN", "program": "dft", "energy_above_hull_meV_per_atom": 18, "magnetic_order": "none"}, "notes_on_the_results": {"notes": ["By Löwdin's projections, O1's p orbital along the axis of Vzz holds 1.65 electrons, and the two across it 1.66 each on average; O2's p orbital along the axis of Vzz holds 1.62 electrons, and the two across it 1.75 each on average; O3's p orbital along the axis of Vzz holds 1.62 electrons, and the two across it 1.75 each on average. These counts move charge from anions to cations, so they compare only between sites with like neighbours, and to about 0.03 electron. In our tests an imbalance of under 0.2 electron followed the gradient poorly.", "Where the asymmetry is near 1, Vzz's sign and axis say little."]}, "run_times": {"this_property": ["r²SCAN single point with electric field gradients (16 atoms, 175 k-points): 5 s on 16 vCPUs (AMD EPYC).", "r²SCAN single point (16 atoms, 175 k-points): 10 s on 16 vCPUs (AMD EPYC).", "Together these used 4.0 vCPU-minutes."]}}